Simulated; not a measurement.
{"formula": "Zr2TaC3", "space_group": "Pnma", "property": "relaxed structure and formation energy", "method": {"name": "r²SCAN", "program": "dft", "known_error": "On alloys and other crystals with few anions or none in our tests, it missed measured formation enthalpies by 0.05 eV per atom and volumes by 1.5% on average. Its competing phases and elements may have used one too. Put on one zero, their energies agreed within 0.13 meV per atom in nine of ten, but about one magnetic run in fifty ended in another state."}, "notes": ["A learned potential took the relaxation's first steps, and DFT finished it. No distortion of lower symmetry was looked for, except any that an order of spins or orbitals brings, so the crystal may be unstable against one.", "The values with spin–orbit coupling rest on a further run, with no atom moved. All the others leave it out.", "The hull is built from a list of measured and predicted phases of these elements, in the same method. Most of those were relaxed by a learned potential and then loosely by DFT, which in a few left the potential's cell as it was.", "In our tests the cohesive energies of 22 transition metals missed by 0.4 eV per atom on average, and a compound carries its elements' errors in proportion.", "The states at the Fermi level are averaged over about 0.1 eV.", "A label such as Zr1 counts that element's sites, in the structure's order.", "The formation energy is relative to ω-Zr (lower in r²SCAN than its usual form), bcc Ta and graphite."], "caution": "Some of these results are doubtful; see the notes after them.", "values": {"formation_energy_eV_per_atom": -0.919, "energy_above_hull_meV_per_atom": 21, "cohesive_energy_eV_per_atom": 7.95, "band_gap_eV": 0.0, "states_at_fermi_level_per_eV_per_atom": 0.23, "unenhanced_sommerfeld_coefficient_mJ_per_K2_per_mol_of_atoms": 0.54, "density_g_per_cm3": 8.97, "volume_Å3_per_atom": 12.32, "magnetic_order": "none", "formation_energy_with_spin_orbit_eV_per_atom": -0.916, "band_gap_with_spin_orbit_eV": 0.0, "states_at_fermi_level_with_spin_orbit_per_eV_per_atom": 0.23, "dimensions_of_bonding": 3, "is_polar": false, "nearest_neighbours_Å": {"Ta–C": 2.24, "Zr–C": 2.3}, "neighbours": {"Zr1": "6 C (4 at 2.31, 1 at 2.36 and 1 at 2.37 Å), 7 Zr (1 at 3.25, 2 at 3.26 and 4 at 3.27 Å) and 5 Ta (2 at 3.26, 2 at 3.27 and 1 at 3.28 Å) [ZrC₆ octahedron]", "Zr2": "6 C (1 at 2.30, 4 at 2.31 and 1 at 2.33 Å), 5 Ta at 3.25 to 3.28 Å and 7 Zr at 3.25 to 3.28 Å [ZrC₆ octahedron]", "Ta": "6 C (1 at 2.24, 1 at 2.25 and 4 at 2.31 Å), 10 Zr at 3.25 to 3.28 Å and 2 Ta at 3.26 Å [TaC₆ octahedron]", "C1": "1 Ta at 2.24 Å and 5 Zr (3 at 2.31, 1 at 2.33 and 1 at 2.37 Å)", "C2": "4 Zr (1 at 2.30 and 3 at 2.31 Å) and 2 Ta at 2.31 Å", "C3": "3 Ta (1 at 2.25 and 2 at 2.31 Å) and 3 Zr (2 at 2.31 and 1 at 2.36 Å)"}, "lowest_mixture_of_other_formulas": [{"formula": "Zr3TaC4", "space_group": "Cmmm", "share_of_atoms": 0.667, "formation_energy_eV_per_atom": -0.959, "structure_is_from": "Alexandria"}, {"formula": "ZrTaC2", "space_group": "R-3m", "share_of_atoms": 0.333, "formation_energy_eV_per_atom": -0.897, "structure_is_from": "the Materials Project"}], "energy_above_that_mixture_meV_per_atom": 20}, "structure": {"cell": {"a": 6.532, "b": 4.621, "c": 9.795}, "sites": [["Zr", "4c", 0.1242, 0.25, 0.2489], ["Zr", "4c", 0.1268, 0.25, 0.9166], ["Ta", "4c", 0.1248, 0.25, 0.5833], ["C", "4c", 0.3666, 0.25, 0.4209], ["C", "4c", 0.3753, 0.25, 0.7499], ["C", "4c", 0.3815, 0.25, 0.0798]], "relaxed_in": "r²SCAN", "before_relaxation": {"source": "a guess, made by putting other elements into a known structure and scaling its cell", "space_group": "Pnma", "cell": {"a": 6.548, "b": 4.642, "c": 9.826}, "sites": [["Zr", "4c", 0.1246, 0.25, 0.2488], ["Zr", "4c", 0.1265, 0.25, 0.9169], ["Ta", "4c", 0.1237, 0.25, 0.5842], ["C", "4c", 0.3702, 0.25, 0.4187], ["C", "4c", 0.3756, 0.25, 0.7507], ["C", "4c", 0.379, 0.25, 0.0812]]}}, "notes_on_the_results": {"notes": ["Through its 6 C, Zr1 shares edges with 7 Zr and 5 Ta, and corners with 4 Zr (Zr–C–Zr 176 to 180°) and 2 Ta. Through its 6 C, Zr2 shares edges with 7 Zr and 5 Ta, and corners with 6 Zr (Zr–C–Zr 176 to 180°). Through its 6 C, Ta shares edges with 10 Zr and 2 Ta, and corners with 2 Zr and 4 Ta (Ta–C–Ta 177 to 180°).", "The crystal lies 21 meV per atom above another structure of this formula, one from our own calculations in space group C2/m. That structure has a formation energy of −0.940 eV per atom and 12.3 Å³ per atom, and is listed with 12 atoms in its primitive cell. On its own mesh of k-points, that structure's gap is zero in r²SCAN.", "No lower state came from starting with parallel spins."]}, "run_times": {"relaxation_and_ground_state": ["The learned potential PET-MAD, first guess at the structure, which DFT may not use (24 atoms): 20 s on 4 vCPUs (AMD EPYC).", "r²SCAN single point, 2 runs (24 atoms): 11 s (120 k-points, light settings) and 28 s (36 k-points, spin-polarised) on 4 vCPUs (AMD EPYC).", "r²SCAN single point, 3 runs (24 atoms): from 11 s (120 k-points, spin-polarised, light settings) to 17 s (320 k-points) on 16 vCPUs (AMD EPYC), summing to 40 s.", "r²SCAN relaxation, 2 runs (24 atoms): 20 s (120 k-points, 5 steps) and 29 s (320 k-points, 4 steps) on 16 vCPUs (AMD EPYC).", "r²SCAN single point with band energies (24 atoms, 144 k-points, bands at 162 k-points): 25 s on 16 vCPUs (AMD EPYC).", "r²SCAN single point with density of states (24 atoms, 105 k-points, 840-point k-mesh for the density of states): 19 s on 16 vCPUs (AMD EPYC).", "r²SCAN+SOC single point with density of states (24 atoms, 105 k-points, 840-point k-mesh for the density of states): 1.8 min on 16 vCPUs (AMD EPYC).", "Together these used 67 vCPU-minutes."]}}